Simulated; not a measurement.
{"formula": "Ba8CuAu3", "space_group": "R-3m", "property": "magnetic ground state among collinear orders", "method": {"name": "r²SCAN+rVV10", "program": "dft", "known_error": "On metals with no moment on V to Ni or in an f shell in our tests, it told rightly whether a magnet has a net moment or is an antiferromagnet in 4 of 7, gave moments to 7 of 18 that have no magnetic order, and made weak magnets' moments several times too large. Its competing phases and elements may have used any of our builds. Put on one zero, their energies agreed within 0.13 meV per atom in nine of ten, but about one magnetic run in fifty ended in another state."}, "notes": ["The values with spin–orbit coupling rest on a further run, with no atom moved and the spins started along c. All the others leave it out.", "The polarisation is averaged over about 0.1 eV.", "r²SCAN+rVV10 can give a metal moments that are too large, or that the real one lacks, and can choose the wrong order."], "caution": "Some of these results are doubtful; see the notes after them.", "values": {"magnetic_order": "ferromagnetic", "kind_of_order_is_decided_in_this_method": false, "net_moment_μB_per_formula_unit": 0.71, "magnetisation_T": 0.015, "spin_polarisation_at_fermi_level_percent": 5, "with_spin_orbit": {"net_spin_moment_μB_per_formula_unit": 0.36}, "without_it_on_the_same_k_points": {"net_spin_moment_μB_per_formula_unit": 0.33}, "list_of_orders": [{"order": "parallel spins", "energy_meV_per_magnetic_atom": 0}, {"order": "no moments", "energy_meV_per_magnetic_atom": 99}]}, "structure": {"cell": {"a": 9.404, "c": 22.374}, "sites": [["Ba", "6c", 0, 0, 0.2528], ["Ba", "18h", 0.1656, 0.8344, 0.0788], ["Cu", "3a", 0, 0, 0], ["Au", "9e", 0.5, 0, 0]], "relaxed_in": "r²SCAN+rVV10", "starting_structure": "a calculated one from the Alexandria database"}, "ground_state": {"method": "r²SCAN+rVV10", "program": "dft", "energy_above_hull_meV_per_atom": 38}, "notes_on_the_results": {"notes": ["By their coarse meshes of k-points, the list's energies can be several meV off.", "The magnetic order is undecided, since no order with opposed spins was tried. The values are for parallel spins. The moment lies between the atoms.", "This is the lowest state found from two collinear starts. The list's distances and energies, per Cu, are from rougher runs with fewer k-points, on the structure relaxed from parallel spins. With the two compared states relaxed and with the full k-points, the best other state lies 97 meV per Cu higher. Most of the moment lies outside the spheres of the atoms that count as magnetic, so these energies aren't couplings between those atoms' spins.", "Its states at the Fermi level have no value with spin–orbit coupling, since the ground state and the further runs with it and without it don't all have the same net moment, which may or may not be the coupling's doing."]}}